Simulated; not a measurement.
{"formula": "Sc7Si2Te2", "space_group": "Imm2", "property": "vacancy", "of": {"defect": "Te vacancy", "site": ["Te", "2b", 0, 0.5, 0.7607], "charge": 0}, "method": {"name": "r²SCAN supercell, relaxed in a fixed cell", "program": "dft", "known_error": "In 25 pure metals the vacancy's energy was 0.3 eV from the measured one on average and up to 1.1 eV off; no alloy or metallic compound was checked, and of magnetic compounds only two oxides, whose O vacancies were 0.3 and 0.9 eV too high."}, "notes": ["It is in an antiferromagnetic supercell of 66 atoms that repeats every 10.2 Å.", "In the compound the chemical potential of Te is at most its element's, and wherever it is lower, the vacancy costs less by as much.", "An element's sites are numbered in the order in which the structure lists them.", "The values leave out spin–orbit coupling.", "The remaining notes are on the crystal's structure and ground state.", "r²SCAN can give a metal moments that are too large, or that the real one lacks, and can choose the wrong order."], "caution": "The crystal's structure or ground state is in some doubt; see the notes after the results.", "structure": {"cell": {"a": 4.006, "b": 13.854, "c": 8.791}, "sites": [["Sc", "2a", 0, 0, 0], ["Sc", "4d", 0, 0.1312, 0.4034], ["Sc", "4d", 0, 0.3162, 0.6147], ["Sc", "4d", 0, 0.3475, 0.2439], ["Si", "4d", 0, 0.2341, 0.9238], ["Te", "2a", 0, 0, 0.661], ["Te", "2b", 0, 0.5, 0.7607]], "relaxed_in": "r²SCAN", "starting_structure": "a calculated one from the Alexandria database"}, "values": {"formation_energy_with_its_atom_put_in_its_element_eV": 3.85, "the_same_with_no_atom_moved_eV": 4.16, "element_as": "trigonal Te (space group P3_121)", "change_of_net_moment_muB": 0.6}, "ground_state": {"method": "r²SCAN", "program": "dft", "energy_above_hull_meV_per_atom": 35, "magnetic_order": "antiferromagnetic", "kind_of_order_is_decided_in_this_method": false}, "notes_on_the_results": {"notes": ["Of the sites that DFT relaxed, the cheapest is Te2.", "Relaxing moves the nearest atoms: 8 Sc by between 0.35 Å inwards and 0.14 Å outwards.", "A learned potential (PET-OMat) gave DFT its first guesses, and found no other low minimum by pushing the atoms around this vacancy. From the undistorted crystal, DFT reached the same energy. Also relaxed: Te1, 0.06 eV higher (its largest move is Sc's 0.11 Å).", "The remaining notes are on the crystal's structure and ground state.", "The magnetic order is undecided, since the lowest states are too close to rank with confidence."]}, "run_times": {"this_property": ["The learned potential PET-OMat, relaxations of a supercell with a vacancy (65 atoms, 2 defect positions): 43 s on 16 vCPUs (Intel Xeon).", "r²SCAN relaxation in a fixed cell, 4 runs (12 k-points, spin-polarised): from 4.7 min (66 atoms, 5 steps) to 6.0 min (65 atoms, 4 steps) on 16 vCPUs (AMD EPYC), summing to 21 min.", "r²SCAN single point, 6 runs (spin-polarised): from 30 s (22 atoms, 36 k-points) to 23 min (65 atoms, 120 k-points) on 16 vCPUs (AMD EPYC), summing to 64 min.", "Together these used 23 vCPU-hours.", "Its runs, timed or not, include those on the perfect crystal, but not any shared ones behind its element's energy."]}}